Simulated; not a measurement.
{"formula": "ZnCo2O4", "space_group": "Fd-3m", "property": "relaxed structure and ground state", "method": {"name": "PBE+U (U = 3.32 eV on Co)", "program": "dft", "in_general": "The crystal is relaxed with density functional theory in a plane-wave PAW code, using PBE+U, with spin. That is PBE, a GGA functional, with Dudarev's U of 2.4 eV on V, 2.8 eV on Cr, 3.9 eV on Mn, 3.5 eV on Fe, 3.32 eV on Co, 6.2 eV on Ni, 4.38 eV on Mo and 6.2 eV on W. DFT starts from a learned potential's guess (PET-MAD or PET-OMat) where that lies near the starting structure, and from the starting structure too where the guess goes far. A few collinear magnetic orders are tried wherever a moment survives, and the relaxation keeps the starting symmetry unless such an order, or an order of the orbitals, lowers it. All this is at 0 K, for perfectly ordered crystals, without zero-point energy, spin–orbit coupling or long-range dispersion forces. Each U acts on the metal's d orbitals, made orthogonal to its neighbours' orbitals. The values are those that Wang et al. use (2021, Sci. Rep. 11, 15496), but we refitted V's, Cr's and Fe's to measured enthalpies, since theirs act on other orbitals and are too strong on these. With a U the d electrons can settle in several states. So where a magnetic ion's electrons have a choice of orbitals, or a magnet has little or no gap, the DFT code searches for the lowest state within the cell. Where its orbitals have less symmetry than the crystal, the atoms are free to follow.", "caveats": ["The reference energies of O₂, F₂, Cl₂ and each metal with a U, and most values of U, were fitted to measured formation enthalpies, which may have included this crystal's."]}, "values": {"volume_Å3_per_atom": 9.7, "density_g_per_cm3": 6.05, "formation_energy_eV_per_atom": -1.441, "band_gap_eV": 2.12, "least_direct_gap_eV": 2.19, "magnetic_order": "none"}, "structure": {"origin_choice": 2, "cell": {"a": 8.159}, "sites": [["Zn", "8a", 0.125, 0.125, 0.125], ["Co", "16d", 0.5, 0.5, 0.5], ["O", "32e", 0.2642, 0.2642, 0.2642]], "relaxed_in": "PBE+U (U = 3.32 eV on Co)", "starting_structure": "a calculated one from the Materials Project", "before_relaxation": {"space_group": "Fd-3m", "origin_choice": 2, "cell": {"a": 8.067}, "sites": [["Zn", "8a", 0.125, 0.125, 0.125], ["Co", "16d", 0.5, 0.5, 0.5], ["O", "32e", 0.2641, 0.2641, 0.2641]]}}, "notes_on_the_results": {"notes": ["Relaxed ZnCo₂O₄: space group Fd-3m, 14 atoms in the primitive cell, 9.70 Å³ per atom, 6.05 g/cm³", "Neighbours: Zn has 4 O at 1.97 Å [ZnO₄ tetrahedron]. Co has 6 O at 1.93 Å [CoO₆ octahedron, angles 83 to 97°]. O has 3 Co at 1.93 Å and 1 Zn at 1.97 Å. The shortest Co–Co distance is 2.88 Å, Zn–Co 3.38 Å and Zn–Zn 3.53 Å.", "Formation energy: −1.441 eV per atom, from hcp Zn (space group P6_3/mmc), Co's fitted energy and O₂'s fitted energy.", "Magnetism: no moments. No lower state came from starting with parallel or opposed spins.", "Occupations of the d shells' natural orbitals, out of 1 for each spin, with U = 3.32 eV on Co: Co, 0.99 × 3, 0.35 × 2 in both spins.", "Band gap (PBE+U): 2.12 eV, indirect, from a point near k = (0.72, 0.7, 0) to a point near k = (0.9, 0, 0). The least direct gap is 2.19 eV, at a point near k = (0.9, 0, 0). Here k is in the reciprocal axes of the conventional cell."]}, "run_times": {"this_calculation": ["PBE+U single point, 3 runs (14 atoms, 4×4×4 k-mesh, spin-polarised): 5 to 17 s each on 4 vCPUs, summing to 30 s.", "PBE+U relaxation (14 atoms, 4×4×4 k-mesh, 5 steps): 8 s on 4 vCPUs (Intel Xeon).", "PBE+U search for the lowest filling of the orbitals (14 atoms, 16 k-points, spin-polarised, light settings): 69 s on 4 vCPUs (AMD EPYC).", "PBE+U single point, 11 runs: from 3 s (14 atoms, 4×4×4 k-mesh, light settings) to 35 s (28 atoms, 64 k-points, spin-polarised, light settings) on 4 vCPUs (AMD EPYC), summing to 2.5 min.", "PBE+U single point with band energies, 4 runs (14 atoms, 7×7×7 k-mesh): from 4 s (bands at 21 k-points) to 5 s (bands at 20 k-points) on 4 vCPUs (AMD EPYC), summing to 18 s.", "Together these used 18 vCPU-minutes."]}}